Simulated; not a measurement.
{"formula": "MnSn", "space_group": "P6/mmm", "property": "surface energy and work function", "of": {"face": "(1 0 -1 0)", "terminations": ["half a plane of MnSn, with Sn at 1.66 Å beneath it as cut", "half a plane of MnSn, with Sn at 1.58 Å beneath it as cut"]}, "method": {"name": "r²SCAN on a slab", "program": "dft", "known_error": "In our r²SCAN tests on four faces of Fe and Ni, work functions were 0.25 to 1.0 eV too low, and Fe's mean surface energy matched measurement; other magnets' are untested."}, "notes": ["The slab was started in the crystal's magnetic order, and no other was tried at the face.", "The surface stress is rough: in our test on one face of a metal, it went from 0.8 to 1.9 N/m with the mesh and the thickness.", "The moments are sizes, for each element's outermost atoms, however deep those lie. Each is within a sphere whose radius is about 0.4 of its atom's shortest bond, so a change in that bond at the face changes the value by that alone.", "The cut leaves half of one plane on each side, and a face that ends in a whole plane can have very different values.", "The cut breaks 15.8 Mn–Sn (2.72 to 2.80 Å), 7.9 Mn–Mn (2.74 to 2.77 Å) and 4.0 Sn–Sn (3.23 Å) bonds per nm², for the two new faces together.", "The slab's two sides differ, so its energy and stress are their means, and any pair of numbers is in the order of the terminations.", "The slab is bare and stoichiometric. A learned potential (PET-OMat) chose its cut and starting positions, from which r²SCAN relaxed it, with its middle held. A reconstruction may have been missed, and no other thickness was tried.", "The values leave out spin–orbit coupling.", "The remaining notes are on the crystal's structure and ground state.", "r²SCAN puts grey tin, the reference for Sn, about 0.1 eV per atom too far below white tin, the metal (against the real difference in Mehl et al., arXiv:2010.07168). So a metal's formation energy can be about 0.1 eV too high for each Sn atom, as our fit to measured intermetallics also finds, with a wide scatter. That changes its energy above the hull only where elemental Sn is a competing phase.", "r²SCAN can give a metal moments that are too large, or that the real one lacks, and can choose the wrong order.", "r²SCAN's large moments on Mn made several metals' volumes over 5% too large in our tests."], "caution": "The crystal's structure or ground state is in some doubt; see the notes after the results.", "structure": {"cell": {"a": 5.524, "c": 4.559}, "sites": [["Mn", "3f", 0.5, 0, 0], ["Sn", "1a", 0, 0, 0], ["Sn", "2d", "1/3", "2/3", 0.5]], "relaxed_in": "r²SCAN", "starting_structure": "a calculated one from the Open Quantum Materials Database", "slab": {"atoms": 48, "thickness_A": 19.1, "surface_cell": {"a": 5.54, "b": 9.12, "gamma": 90.0}}}, "values": {"mean_surface_energy_J_per_m2": 0.98, "work_function_eV": [4.23, 4.31], "mean_tensile_surface_stress_averaged_over_directions_N_per_m": 0.5, "outer_atoms_move_out_from_slab_middle_A": [{"Sn": -0.01, "Mn": 0.03}, {"Sn": 0.06, "Mn": 0.0}], "moment_within_spheres_of_topmost_atoms_μB": [{"Mn": 3.96}, {"Mn": 3.93}], "their_moment_within_spheres_in_the_crystal_μB": [{"Mn": 3.54}, {"Mn": 3.54}]}, "ground_state": {"method": "r²SCAN", "program": "dft", "energy_above_hull_meV_per_atom": 10, "magnetic_order": "antiferromagnetic"}, "notes_on_the_results": {"notes": ["Another cut of this face gives 0.96 J/m², as the mean of its two sides.", "The remaining notes are on the crystal's structure and ground state.", "In its magnetic order, a distortion strains the crystal by up to 0.3% and shifts atoms by up to 0.05 Å, which is averaged out in the structure that is given."]}, "run_times": {"this_property": ["The learned potential PET-OMat, first guess at the structure, which DFT may not use (12 atoms): 8 s on 4 vCPUs (AMD EPYC).", "The learned potential PET-OMat, screening and relaxations of candidate slabs, 3 runs (at most 96 atoms): from 60 s (1 face) to 2.8 min (12 faces) on 16 vCPUs (AMD EPYC), summing to 5.2 min.", "r²SCAN relaxation in a fixed cell (36 atoms, 28 k-points, spin-polarised, cell with vacuum, 7 steps): 7 s on one H100 GPU.", "r²SCAN relaxation in a fixed cell (24 atoms, 56 k-points, spin-polarised, cell with vacuum, 5 steps): 2.5 min on 4 vCPUs (AMD EPYC 9R45).", "r²SCAN single point (36 atoms, 60 k-points, spin-polarised, cell with vacuum): 3.0 min on 16 vCPUs (Intel Xeon 6975P-C).", "r²SCAN single point, 3 runs (spin-polarised): from 69 s (12 atoms, 840 k-points) to 3.8 min (24 atoms, 120 k-points, cell with vacuum) on 4 vCPUs, summing to 6.3 min.", "r²SCAN relaxation in a fixed cell, 3 runs (48 atoms, spin-polarised, cell with vacuum): from 2.7 min (28 k-points, 4 steps) to 3.6 min (24 k-points, 6 steps) on 16 vCPUs (AMD EPYC), summing to 9.2 min.", "r²SCAN single point, 5 runs (spin-polarised): from 68 s (12 atoms, 960 k-points) to 4.4 min (48 atoms, 48 k-points, cell with vacuum) on 16 vCPUs (AMD EPYC), summing to 14 min.", "Together these used 9.0 vCPU-hours and 7 s of an H100.", "These runs were for 5 cuts of its faces together."]}}